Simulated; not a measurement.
{"formula": "C10H8N2O4", "space_group": "P2_1", "property": "orbital make-up of the electronic states", "method": {"name": "r²SCAN+rVV10, with Löwdin's projections of the states", "program": "our DFT code", "known_error": "In our tests on 61 crystals, our DFT code and VASP agreed within 0.05 eV on a centre and 1 point on a share nine times in ten, but another choice of orbitals often changes a share by 10 to 60% of itself, and typically moves a centre by 0.1 eV, or by 0.3 for an early metal's d and 0.7 for a metal's p."}, "notes": ["Our DFT code projects the states on free atoms' orbitals, made orthogonal by Löwdin's method, and our own script averages over energy, so counts and shares are approximate.", "A shell's centre is the mean energy of the middle 80% of its filled states, over all its element's atoms, and its marks are the means around their 10% and 90% points. Its count includes its share of the bonds, so a formally empty shell has one too.", "Energies are from the valence-band top, and states are counted down to −12 eV. A shell may have gaps between its marks, so its centre is a mean and needn't be a level. Weight in a distant band can pull a mark far out, and the centre too.", "The shares of the highest filled and the lowest empty state are means over any states that are degenerate with them. Those within 0.3 eV can differ, since a flatter band nearby can outweigh that state.", "The rest of the states lies in shells that aren't named, such as most elements' outer s, or in no orbital, as between the atoms.", "The remaining notes are on the crystal's structure and ground state.", "In a crystal of molecules, the gap in r²SCAN+rVV10 was typically 35 to 45% narrower than by G₀W₀ in our tests."], "caution": "Some of these results are doubtful; see the notes after them.", "structure": {"cell": {"a": 6.591, "b": 6.891, "c": 10.308, "beta": 108.18}, "sites": [["C", "2a", 0.0131, 0, 0.4783], ["C", "2a", 0.0204, 0.9591, 0.3479], ["C", "2a", 0.0783, 0.7476, 0.0997], ["C", "2a", 0.1566, 0.7277, 0.978], ["C", "2a", 0.1944, 0.9854, 0.5911], ["C", "2a", 0.212, 0.9007, 0.3295], ["C", "2a", 0.3678, 0.8367, 0.0156], ["C", "2a", 0.3824, 0.9255, 0.5692], ["C", "2a", 0.3932, 0.9266, 0.1522], ["C", "2a", 0.3953, 0.8813, 0.4407], ["H", "2a", 0.036, 0.7877, 0.8885], ["H", "2a", 0.1223, 0.4751, 0.7385], ["H", "2a", 0.1361, 0.5461, 0.5084], ["H", "2a", 0.1737, 0.5734, 0.9604], ["H", "2a", 0.1904, 0.0204, 0.6927], ["H", "2a", 0.3717, 0.9496, 0.9429], ["H", "2a", 0.4544, 0.3364, 0.5711], ["H", "2a", 0.5056, 0.7431, 0.0259], ["O", "2a", 0.0821, 0.1792, 0.885], ["O", "2a", 0.261, 0.3483, 0.3349], ["O", "2a", 0.4266, 0.4745, 0.2044], ["O", "2a", 0.4673, 0.5353, 0.7832], ["N", "2a", 0.2242, 0.8629, 0.1972], ["N", "2a", 0.4218, 0.4142, 0.3154]], "relaxed_in": "r²SCAN+rVV10", "starting_structure": "a measured one from the Crystallography Open Database"}, "values": {"filled_shells": {"C 2p": {"electrons_per_atom": 2.7, "centre_eV": -4.53, "lower_mark_eV": -9.0, "upper_mark_eV": -0.8}, "H 1s": {"electrons_per_atom": 0.7, "centre_eV": -5.06, "lower_mark_eV": -9.8, "upper_mark_eV": -2.4}, "O 2p": {"electrons_per_atom": 4.5, "centre_eV": -2.98, "lower_mark_eV": -7.4, "upper_mark_eV": -0.4}, "N 2p": {"electrons_per_atom": 2.7, "centre_eV": -6.44, "lower_mark_eV": -10.3, "upper_mark_eV": -0.8}}, "shares_within_0.3_eV_of_the_valence_band_top_percent": {"O 2p": 45, "C 2p": 39, "N 2p": 13, "H 1s": 1, "the rest": 2}, "shares_within_0.3_eV_of_the_conduction_band_bottom_percent": {"O 2p": 42, "C 2p": 28, "N 2p": 26, "the rest": 3}, "shares_of_the_highest_filled_state_percent": {"O 2p": 45, "C 2p": 41, "N 2p": 10, "H 1s": 1, "the rest": 2}, "shares_of_the_lowest_empty_state_percent": {"O 2p": 41, "C 2p": 31, "N 2p": 25, "the rest": 3}}, "ground_state": {"method": "r²SCAN+rVV10", "program": "our DFT code", "energy_above_hull_meV_per_atom": 338, "magnetic_order": "none"}, "notes_on_the_results": {"notes": ["What a shell has below the lowest energy that is counted, as in the 2s bands of N, O and F, is left out, so its count can be short. That limit may run through a band here, so the marks and centres of N 2p may depend on it."]}, "run_times": {"this_property": ["Our DFT code, r²SCAN+rVV10 single point with density of states (48 atoms, 48 k-points, 432-point k-mesh for the density of states): 2.0 min on 16 vCPUs (AMD EPYC)."]}}